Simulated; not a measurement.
{"formula": "Sr2TiPd3As4", "space_group": "P-4m2", "property": "altermagnetism and spin splitting", "method": {"name": "r²SCAN", "program": "dft", "known_error": "Its classing of a given order agreed with a second analysis for all 137 antiferromagnets in our tests, so it is as sure as the calculated order and structure."}, "caution": "The crystal's structure or ground state is in some doubt; see the notes after the results.", "values": {"is_altermagnet": false, "largest_spin_moment_within_a_sphere_μB": 0.31}, "structure": {"cell": {"a": 4.37, "c": 10.604}, "sites": [["Sr", "2g", 0, 0.5, 0.2653], ["Ti", "1a", 0, 0, 0], ["Pd", "1b", 0.5, 0.5, 0], ["Pd", "2g", 0, 0.5, 0.6223], ["As", "1c", 0.5, 0.5, 0.5], ["As", "1d", 0, 0, 0.5], ["As", "2g", 0, 0.5, 0.8681]], "relaxed_in": "r²SCAN", "starting_structure": "a calculated one from the Alexandria database"}, "ground_state": {"method": "r²SCAN", "program": "dft", "energy_above_hull_meV_per_atom": 57, "magnetic_order": "antiferromagnetic", "kind_of_order_is_decided_in_this_method": false}, "notes_on_the_results": {"notes": ["In the calculated order, spins are parallel out to 9.77 Å, and opposed in all of the Ti–Ti pairs at 10.60 Å and in all at 11.47 Å. The real crystal's pattern can be another.", "It isn't an altermagnet, since a translation takes one spin's atoms to the other's, which makes the two spins' bands the same at every k-point. None of the orders that were searched is one.", "The remaining notes are on the crystal's structure and ground state.", "The magnetic order is undecided, since the lowest states are too close to rank with confidence. DFT often gives a metal weak moments that the real one lacks, so this one's may not be real."]}}